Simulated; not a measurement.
{"formula": "Ag4TeSe5", "space_group": "I4/m", "property": "Bader charges", "method": {"name": "r²SCAN, with Bader's analysis of the density", "program": "our DFT code", "known_error": "In our tests on over 100 crystals, our DFT code's and VASP's mean charges of an element differed by 0.01 e in the median, and by about 0.3 e at most, in perchlorates, where our DFT code's match a calculation with all the electrons."}, "notes": ["Sites are numbered by element in the order of the structure's list, and are given only where an element's atoms differ by 0.05 e or more.", "A Bader charge is not an oxidation state: in a salt it's usually smaller, and in an alloy it also counts how the atoms share the space.", "Our own script averages the atoms' charges, and gives any maximum of the density on a bond between two like atoms of a non-metal or metalloid to those atoms.", "Electrons between the atoms, as in an electride, count as an atom's unless the density has a maximum there.", "The values leave out spin–orbit coupling."], "values": {"mean_charges_e": {"Ag": 0.42, "Te": 0.76, "Se": -0.49}, "charges_of_unlike_sites_e": {"Se1": -0.43, "Se2": -0.5}, "mean_basin_volumes_Å3": {"Ag": 18.6, "Te": 22.1, "Se": 24.4}}, "structure": {"cell": {"a": 8.873, "c": 5.557}, "sites": [["Ag", "8h", 0.2032, 0.3952, 0], ["Te", "2a", 0, 0, 0], ["Se", "2b", 0, 0, 0.5], ["Se", "8h", 0.0897, 0.699, 0]], "relaxed_in": "r²SCAN", "starting_structure": "a calculated one from the Alexandria database"}, "ground_state": {"method": "r²SCAN", "program": "our DFT code", "energy_above_hull_meV_per_atom": 17, "magnetic_order": "none"}, "run_times": {"this_property": ["Our DFT code, r²SCAN single point with Bader charges (10 atoms, 384 k-points): 39 s on 4 vCPUs (Intel Xeon)."]}}